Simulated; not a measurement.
{"formula": "Tb3CuSnS7", "space_group": "P6_3", "property": "point defect", "of": {"defect": "Mg on Tb's site"}, "method": {"name": "r²SCAN supercell at one k-point, searched from several starting structures in PBEsol, corrected for its size, and set against HSE06's band edges", "program": "VASP 6.6.1, with our DFT code for the band edges and the permittivity, and pydefect 0.10.1 for the correction", "known_error": "Twenty-four acceptors' levels were 0.26 eV from measured ones on average, and mostly too deep, and localised holes were up to 0.8 eV too deep; formation energies were 0.5 eV off for Schottky and Frenkel pairs, nearly all in halides, and a like calculation of neutral oxygen vacancies was 0.8 eV off."}, "notes": ["Charges from +1 to −1 were calculated, in a supercell of 48 atoms whose images lie 9.8 Å apart. There, at one mean-value k-point, away from Γ, VASP relaxed ten defect structures with PBEsol, and then, with r²SCAN, the best at each charge that the defect held. A relaxation stops, often at its first step in the second functional, once it is predicted to gain under 4 meV more in the first or 8 meV in the second, and that gain is counted. One that runs out of steps may have up to 50 meV left. The size correction (after Kumagai and Oba) uses a static permittivity of 14.5 to 15.6 by axis.", "The remaining notes are on the crystal's structure and ground state.", "Tb is calculated as trivalent, with its 4f electrons held in the core, so their moment and levels are left out. Its PAW file is pslibrary's, regenerated with an added f projector that was set by agreement with VASP.", "r²SCAN puts Cu's and Ag's filled d levels too high, so such a compound's gap is typically 0.6 to 1.1 eV too narrow, and can close.", "The ground state's values with spin–orbit coupling are our DFT code's without it, plus the changes that VASP finds in r²SCAN, since our DFT code can't add it with our PAW files that hold 4f electrons in the core."], "caution": "Some of these results are doubtful; see the notes after them.", "values": {"host_band_gap_eV": 2.56, "stable_charges": [0, -1], "further_charges_may_be_stable": true, "transition_levels": [{"charges": "0/-1", "above_valence_band_eV": 0.66, "below_conduction_band_eV": 1.9, "kind": "hole localised at the defect"}], "formation_energy_with_fermi_level_at_valence_band_top_eV": {"+1": 1.82, "0": 1.76, "-1": 2.43}, "formation_energy_with_fermi_level_in_mid_gap_eV": 1.15, "growth_for_these_energies": {"favours_the_defect": "most", "chemical_potentials_from_elements_at_0_K_eV": {"Mg": -3.08, "Tb": -5.28}, "in_equilibrium_with": ["solid SnS₂ from the Materials Project", "solid Sn₂S₃ from the Materials Project", "solid Tb₂S₃ from the Materials Project", "solid Cu₃SnS₄ from Alexandria", "solid Cu₂MgSn₃S₈ (structure by analogy)"]}, "unpaired_electrons_outside_4f_shells": {"0": 1, "-1": 0}, "capture_of_a_carrier": {"charge_before": 0, "captures": "electron", "zero_phonon_line_eV": 1.9, "relaxation_energy_eV": 0.27, "mean_phonon_energy_meV": 33, "huang_rhys_factor": null, "classical_barrier_to_nonradiative_capture_eV": 2.4, "emission_peak_if_radiative_eV": 1.62, "emission_width_at_300_K_eV": 0.3}}, "structure": {"cell": {"a": 9.756, "c": 6.251}, "sites": [["Tb", "6c", 0.1522, 0.3601, 0], ["Cu", "2a", 0, 0, 0.1122], ["Sn", "2b", "1/3", "2/3", 0.4342], ["S", "2b", "1/3", "2/3", 0.815], ["S", "6c", 0.0829, 0.5615, 0.2555], ["S", "6c", 0.1152, 0.2604, 0.5802]], "relaxed_in": "r²SCAN", "starting_structure": "a calculated one from the Materials Project"}, "ground_state": {"method": "r²SCAN", "program": "our DFT code", "energy_above_hull_meV_per_atom": 1, "magnetic_order_without_4f_moments": "none"}, "notes_on_the_results": {"notes": ["Aligned by the mean electrostatic potential, HSE06's valence-band top lies 0.52 eV below r²SCAN's, and its conduction-band bottom 0.17 eV above r²SCAN's, whose gap is 1.88 eV with the supercell's settings. These values leave out spin–orbit coupling, which hardly changes the ground state's gap. The 4f electrons of Tb are held in the core, so any band edge, level or trapping that they would bring is left out. Unless it is said below, a deep level stays put while those edges move, so its depth changes by that edge's shift.", "At the level (0/−1) the hole is localised on a single Cu (one with 3 S neighbours). Its energy is taken from the orbital that it empties, in the distorted cell with that orbital filled, since r²SCAN would spread it out, and moves with the valence-band top from r²SCAN to HSE06. It isn't known whether the defect can turn positive, since no starting structure put a second hole into the first one's distortion.", "At a charge of −1, it has 7 S at 2.64 to 3.19 Å and 1 Cu at 3.12 Å, where Tb had 7 S at 2.73 to 3.15 Å and 1 Cu at 3.13 Å. At a charge of 0 the defect has the localised hole. 58% of its orbital is on one Cu, with 20% in all on two S nearby. The Cu's 3 bonds to S, of 2.22 Å, change by between −0.04 and +0.03 Å. Farther out, one Mg at 3.12 Å moves most, by 0.75 Å.", "At a charge of +1 it or the atoms near it can rearrange, but the best such structure that was found misses being stable by 0.06 eV where it comes nearest: it has 5 S at 2.52 to 2.62 Å and 1 Cu at 3.27 Å, where Tb had 7 S at 2.73 to 3.15 Å and 1 Cu at 3.13 Å (of which 3 S are now 3.63 to 4.07 Å away), and lies 1.4 Å off the site, and one S atom has moved 1.3 Å off its site, and two S have formed a bond of 2.12 Å.", "These energies put the crystal 1 meV per atom above its competing phases of other formulas, which is within the functional's error, so it is taken as level with them, which narrows the chemical potentials' range or fixes them.", "At a charge of 0 the defect can capture an electron from the conduction-band bottom, which frees 1.90 eV. The atoms then move, by 6.2 amu^½ Å in mass-weighted distance, and give 0.27 eV to phonons, so the emission peaks at 1.62 eV. Of that relaxation, 0.14 eV is the correction for the cell's size, mostly for the ions' polarisation beyond it. The motion and its forces are only those within the cell. By the forces that set off that motion, the phonons' mean energy is 33 meV, and so the Huang–Rhys factor is 8.3. That makes the band 0.22 eV wide at half its height in the cold, and 0.30 eV at 300 K. The two states' parabolas cross 2.4 eV up, which is the classical barrier to capture without light. Any error in HSE06's gap passes into these energies. Stiff modes rule the phonons' mean energy, and far softer ones the atoms' motion, so that Huang–Rhys factor can't be trusted. The electron is taken from its band's edge, though by this method it first traps itself in this crystal, by perhaps 0.28 eV, which would lower the zero-phonon line by as much. In our tests in GaN, this method's emission peaks were 0.15 to 0.9 eV too low.", "With the Fermi level less than 0.14 eV below the conduction-band bottom its energy is below zero, so it would form until it had pushed the Fermi level back.", "Only the nearest neighbours are listed, so longer bonds may be left out. HSE06 often makes so wide a gap too narrow, by a few tenths of an eV or, in the widest, by over 2 eV, so levels may lie further from one edge or both than is given, and one just inside the true gap may be missed. The edges' error also passes into the formation energies of charged states, and of those with a shallow or localised carrier."]}, "run_times": {"this_property": ["Our DFT code, r²SCAN single point (24 atoms, 36 k-points): 23 s on 4 vCPUs (AMD EPYC).", "Our DFT code, HSE06 single point with band energies (24 atoms, 36 k-points, bands at 1 k-point): 4.8 min on 16 vCPUs (AMD EPYC).", "Our DFT code, r²SCAN single point with band energies (24 atoms, 45 k-points, bands at 4 k-points): 35 s on 4 vCPUs (AMD EPYC).", "Our DFT code, r²SCAN DFPT Γ-point phonons, permittivity and Born charges with their ground state (24 atoms, 45 k-points, 288-point k-mesh for the field's response in a reduced basis): 32 min on 16 vCPUs (AMD EPYC).", "pydefect, finite-size charge corrections, 19 runs: 2 to 3 s each on 4 vCPUs (Intel Xeon), summing to 43 s.", "Its runs, timed or not, include those on the perfect crystal, and any on an element, but not those behind its hull of competing phases."]}}